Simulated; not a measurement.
{"formula": "BaAu3In3", "space_group": "Pmmn", "property": "Bader charges", "method": {"name": "r²SCAN, with Bader's analysis of the density", "program": "our DFT code", "known_error": "In our tests on over 100 crystals, our DFT code's and VASP's mean charges of an element differed by 0.01 e in the median, and by about 0.3 e at most, in perchlorates, where our DFT code's match a calculation with all the electrons."}, "notes": ["Sites are numbered by element in the order of the structure's list, and are given only where an element's atoms differ by 0.05 e or more.", "A Bader charge is not an oxidation state: in a salt it's usually smaller, and in an alloy it also counts how the atoms share the space.", "Our own script averages the atoms' charges, and gives any maximum of the density on a bond between two like atoms of a non-metal or metalloid to those atoms.", "Electrons between the atoms, as in an electride, count as an atom's unless the density has a maximum there.", "The values leave out spin–orbit coupling."], "values": {"mean_charges_e": {"Ba": 1.33, "Au": -0.91, "In": 0.47}, "charges_of_unlike_sites_e": {"Au1": -1.15, "Au2": -0.8, "In1": 0.66, "In2": 0.38}, "mean_basin_volumes_Å3": {"Ba": 26.3, "Au": 26.5, "In": 21.3}}, "structure": {"origin_choice": 2, "cell": {"a": 4.652, "b": 7.889, "c": 9.254}, "sites": [["Ba", "2a", 0.25, 0.25, 0.2309], ["Au", "2b", 0.25, 0.75, 0.4473], ["Au", "4e", 0.25, 0.025, 0.9107], ["In", "2b", 0.25, 0.75, 0.1307], ["In", "4e", 0.25, 0.0551, 0.6131]], "relaxed_in": "r²SCAN", "starting_structure": "a calculated one, made by putting other elements into a structure from the Materials Project or the Crystallography Open Database and relaxing it with the learned potential PET-OMat"}, "ground_state": {"method": "r²SCAN", "program": "our DFT code", "energy_above_hull_meV_per_atom": 0, "magnetic_order": "none"}, "run_times": {"this_property": ["Our DFT code, r²SCAN single point with Bader charges (14 atoms, 270 k-points): 22 s on 16 vCPUs (Intel Xeon)."]}}